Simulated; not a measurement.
{"formula": "FePdPtAu", "space_group": "P4mm", "property": "Bader charges", "method": {"name": "r²SCAN, with Bader's analysis of the density", "program": "our DFT code", "known_error": "In our tests on over 100 crystals, our DFT code's and VASP's mean charges of an element differed by 0.01 e in the median, and by about 0.3 e at most, in perchlorates, where our DFT code's match a calculation with all the electrons."}, "notes": ["A Bader charge is not an oxidation state: in a salt it's usually smaller, and in an alloy it also counts how the atoms share the space.", "Our own script averages the atoms' charges, and gives any maximum of the density on a bond between two like atoms of a non-metal or metalloid to those atoms.", "Electrons between the atoms, as in an electride, count as an atom's unless the density has a maximum there.", "The values leave out spin–orbit coupling.", "The remaining notes are on the crystal's structure and ground state.", "r²SCAN puts the magnetic metals Cr, Fe and Co too low in energy beside many of their compounds, so one that has been made can seem unstable, most of all where that element is among its competing phases.", "r²SCAN can give a metal moments that are too large, or that the real one lacks, and can choose the wrong order."], "structure": {"cell": {"a": 2.878, "c": 7.334}, "sites": [["Fe", "1a", 0, 0, 0], ["Pd", "1b", 0.5, 0.5, 0.2243], ["Pt", "1b", 0.5, 0.5, 0.7809], ["Au", "1a", 0, 0, 0.4984]], "relaxed_in": "r²SCAN", "starting_structure": "a calculated one from the Alexandria database"}, "values": {"mean_charges_e": {"Fe": 0.86, "Pd": -0.29, "Pt": -0.49, "Au": -0.09}, "mean_basin_volumes_Å3": {"Fe": 9.9, "Pd": 16.0, "Pt": 17.5, "Au": 17.4}}, "ground_state": {"method": "r²SCAN", "program": "our DFT code", "energy_above_hull_meV_per_atom": 43, "magnetic_order": "ferromagnetic"}, "run_times": {"this_property": ["Our DFT code, r²SCAN single point with Bader charges (4 atoms, 3,468 k-points, spin-polarised): 2.4 min on 4 vCPUs (AMD EPYC)."]}}